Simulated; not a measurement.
{"title": "On bare monoclinic HfO₂(-111), MoF₆ converts the oxide: one Hf atom leaves with F ligands, and the rest of the reagent stays", "sort": "conversion", "process": "A model of a step in thermal atomic layer etching. Materials and reagents are varied systematically, so this pair needn't be a known or workable etch.", "surface": "bare monoclinic HfO₂(-111). The reacting atom is one of the top Hf atoms, chosen for its low coordination. It starts with 6 O as neighbours.", "notation": "Each energy is that of its equation's right side less the left, so it's negative where energy is released. What isn't in square brackets is a gas.", "series": [{"series": "On oxides, MoF₆ converts the oxide: a metal atom leaves with F ligands, and the rest of the reagent stays", "what_changes": "the surface", "here": "bare monoclinic HfO₂(-111)"}, {"series": "On bare monoclinic HfO₂(-111), a reagent converts the oxide: one Hf atom leaves with F ligands, and the rest of the reagent stays", "what_changes": "the reagent", "here": "MoF₆"}], "method": {"slab": "The slab was cut from the bulk crystal, with 3 trilayers, of which the lowest is held. Its back is bare and relaxed. For this record DFT relaxed all but the 36 held atoms of the slab's 108 (Hf₃₆O₇₂), in a periodic cell of 11.87 by 12.09 Å at 114° (1.31 nm²) that is 27.5 Å high.", "dft": "Plane-wave PAW DFT in our DFT code, with a cutoff of 570 eV (around which the plane waves fade out), the Γ point alone, Gaussian smearing of 0.02 eV and a dipole correction. Each gas is one molecule in a box, at the same cutoff. Structures were converged on r²SCAN+rVV10's own forces, to 0.03 eV/Å unless a doubt says otherwise, by our optimiser, in which a learned potential only chooses the next point. Each energy is then a single point with a search for lower electronic states, magnetic ones included. The values in HSE06-D3(BJ), rev-vdW-DF2, RPBE and ωB97M-V are such single points on r²SCAN+rVV10's structures, and not those methods' own minima or saddles. RPBE has no dispersion term, so can put a state that dispersion binds, as it does a large adsorbed molecule, far too high.", "search": "Each changed surface was searched with the potential PET-MAD-S 1.6, learned from r²SCAN without spin, with D3(BJ) added, in 480 relaxations from random starts, short hot dynamics, ligands placed anew and hops of anions. Only forms in which every ligand is whole and bonded to some metal atom or the new centre, and no other metal atom has moved by over 1.6 Å, were counted. Those counts include a deeper search, from new starts and with more moves of anions, for the surface with 1 Mo in place of its Hf atom, and 2 F adsorbed. Molecules' shapes and spins were searched with the learned potential OrbMol-v2. DFT relaxed the lowest one or few of each, and its own lowest is given. A lower form may exist."}, "known_errors": ["This sort of step hasn't been checked against measurements on surfaces.", "A search with twice the effort and another seed led DFT to a form of one of the changed surfaces over 0.1 eV lower in 11 of 46 repeated cases (by up to 1.33 eV). Those repeats were made without any deeper search. On halides, slabs with 1.5 to 2.1 times the atoms changed 12 cases' energies by 0.076 eV on average (2.1% of their mean size), and by at most 0.22. VASP, on the same structures and where it found the same total moments, changed 26 cases' energies by 0.035 eV on average (1.3% of their mean size), and by at most 0.18. A finer k-mesh changed 24 cases' energies by 0.007 eV on average (0.2% of their mean size), and by at most 0.08.", "With two or more ligands on the atom, one search alone can miss a far lower form. ", "Molecules and crystals passed our check of the changes between like cases, against measured or tabulated enthalpies, which include the vibrations that these energies lack. r²SCAN+rVV10's mean errors, with their shares of the enthalpies' mean size, were 0.17 eV (5%) for 19 sublimations of halides, 0.10 eV (9%) for 13 gaseous dimers and adducts, 0.31 eV (33%) for 9 gas reactions that each exchange two to four F for Cl (half of it from InF₃ alone) and 0.33 eV (35%) for 4 reactions that form gaseous acetylacetonates. In the first two groups its values mostly lie above the enthalpies. On r²SCAN+rVV10's structures the four shares were 4, 8, 50 and 52% in HSE06-D3(BJ); 11, 10, 39 and 46% in rev-vdW-DF2; 43, 42, 41 and 53% in RPBE; 4, 5, 35 and 24% in ωB97M-V.", "Energies are electronic ones, extrapolated to no smearing, with no zero-point, thermal or entropy terms and no spin–orbit coupling. They hold for this slab and coverage, and the slab's size wasn't varied for this case.", "These are differences between minima. No barrier was calculated, nor any decomposition of the ligands, and each gas is the one written molecule, though some would condense or form larger ones.", "A conversion counts from the free reagent and the bare surface, so it includes the binding of all that stays. The merely adsorbed reagent may lie far lower, so a negative value doesn't show that the oxide is etched."], "values": [{"quantity": "energy of the conversion", "definition": "[the starting surface] + MoF₆ → [the surface with 1 Mo in place of its Hf atom, and 2 F adsorbed] + HfF₄", "eV": {"r²SCAN+rVV10": -2.15, "HSE06-D3(BJ)": -2.39, "rev-vdW-DF2": -2.1, "RPBE": -2.08, "ωB97M-V": -2.41}, "agreement": "The 4 methods with dispersion agree on the sign, and span 0.31 eV, or 14% of r²SCAN+rVV10's value. RPBE, without dispersion, has the same sign as r²SCAN+rVV10."}], "notes": ["In the converted surface, 1 of the surface's own O has changed site. That state's energy includes this, on which the methods can differ much."], "states": {"about": "All of these are r²SCAN+rVV10's, unless a key names another method. An atom's number is its place in the cell, and a bonded neighbour is any atom within about 1.3 times the sum of the covalent radii. A slab's gap and edges are those of the whole thin slab at its k-points, surface states and underside included, so they aren't the material's own. Where a molecule has no bound empty level, its LUMO is a state of its box. The dipole is the whole cell's, and is positive where its positive end is on top. Numbers differ from state to state. Positions are those of the reacting atom, its ligands and their bonded neighbours, or of the atoms around a vacancy, with the vacuum along +z.", "each": [{"state": "the starting surface", "formula": "Hf₃₆O₇₂", "bonded_neighbours_Å": {"Hf99": "O106 1.97, O75 1.99, O96 2.11, O78 2.24, O102 2.26, O105 2.26"}, "bonds_that_tie_it_to_the_surface_Å": {"Hf99": [1.97, 1.99, 2.11, 2.24, 2.26, 2.26]}, "bader_charges_e": {"Hf99": 2.69}, "gap_eV": {"r²SCAN+rVV10": 4.56, "HSE06-D3(BJ)": 5.67}, "band_edges_from_the_vacuum_eV": {"r²SCAN+rVV10": {"highest_filled": -6.86, "lowest_empty": -2.3}, "HSE06-D3(BJ)": {"highest_filled": -7.54, "lowest_empty": -1.87}}, "dipole_e_Å": 0.0, "positions_Å": "O75 -0.26 2.71 12.28; O78 -3.05 3.57 12.62; O96 0.09 5.15 13.83; Hf99 -1.19 3.47 13.87; O102 -2.40 1.60 14.22; O105 -2.34 5.36 14.33; O106 0.33 2.60 14.77"}, {"state": "MoF₆", "formula": "MoF₆", "bonded_neighbours_Å": {"Mo1": "F5 1.83, F4 1.83, F7 1.83, F3 1.83, F6 1.83, F2 1.83"}, "bader_charges_e": {"Mo1": 3.25, "F7": -0.54}}, {"state": "the surface with 1 Mo in place of its Hf atom, and 2 F adsorbed", "formula": "Hf₃₅MoO₇₂F₂", "other_starts_relaxed_by_dft_lie_higher_by_eV": [0.24, 0.24, 0.24, 0.32], "bonded_neighbours_Å": {"Mo108": "O104 1.69, O105 1.78, O96 1.90, O75 2.10, O101 2.16, O78 2.30"}, "bonds_that_tie_it_to_the_surface_Å": {"Mo108": [1.78, 1.9, 2.1, 2.16, 2.3]}, "ligands'_bonds_to_metal_atoms_Å": ["F: F109–Hf84 2.17, F109–Hf93 2.06", "F: F110–Hf88 1.92"], "bader_charges_e": {"Mo108": 2.79, "F109": -0.76, "F110": -0.72, "sum over the ligands": -1.48}, "gap_eV": {"r²SCAN+rVV10": 3.05, "HSE06-D3(BJ)": 4.15}, "band_edges_from_the_vacuum_eV": {"r²SCAN+rVV10": {"highest_filled": -7.42, "lowest_empty": -4.37}, "HSE06-D3(BJ)": {"highest_filled": -8.13, "lowest_empty": -3.99}}, "dipole_e_Å": -0.4, "positions_Å": "O75 -0.29 2.46 12.33; O78 -2.94 3.69 12.75; Hf84 -4.25 5.50 13.35; Hf88 2.00 5.62 13.52; Hf93 -1.16 6.99 13.54; O96 -0.34 4.99 13.65; O101 -2.26 1.48 14.03; O104 -2.11 3.63 15.40; O105 0.36 2.58 14.79; Mo108 -1.11 3.30 14.08; F109 -2.57 5.98 14.64; F110 1.68 5.63 15.41"}, {"state": "HfF₄", "formula": "HfF₄", "bonded_neighbours_Å": {"Hf1": "F5 1.89, F2 1.89, F4 1.89, F3 1.89"}, "bader_charges_e": {"Hf1": 2.78, "F2": -0.69, "F3": -0.69, "F4": -0.69, "F5": -0.69}, "homo_lumo_gap_eV": {"r²SCAN+rVV10": 9.38, "HSE06-D3(BJ)": 10.48}, "positions_Å": "Hf1 7.72 7.95 7.55; F2 6.52 6.53 7.22; F3 7.17 9.48 6.59; F4 7.73 8.34 9.40; F5 9.46 7.45 7.01"}]}, "run_times": ["r²SCAN+rVV10 relaxation in our DFT code, with the learned potential PET-MAD choosing the steps, 6 runs (108 to 110 atoms): 40 to 138 s each on 16 vCPUs (AMD EPYC, Intel Xeon).", "r²SCAN+rVV10 single point in our DFT code, with a search for lower electronic states, 6 runs (108 to 110 atoms): 88 to 792 s each on 16 vCPUs (AMD EPYC, Intel Xeon).", "search for low forms with the learned potential PET-MAD and D3(BJ), 3 runs (110 to 111 atoms): 1,664 to 4,281 s each on 16 vCPUs (AMD EPYC, Intel Xeon).", "search for low forms with the learned potential PET-MAD and D3(BJ), 2 runs (108 to 111 atoms): 1,807 to 2,414 s each on 32 vCPUs (AMD EPYC).", "rev-vdW-DF2 single point in our DFT code, with a search for lower electronic states, 2 runs (108 to 110 atoms): 42 to 115 s each on 16 vCPUs (AMD EPYC, AMD EPYC 9755).", "RPBE single point in our DFT code, with a search for lower electronic states, 2 runs (108 to 110 atoms): 43 to 102 s each on 16 vCPUs (AMD EPYC, Intel Xeon).", "HSE06-D3(BJ) single point in our DFT code, with a search for lower electronic states (108 atoms): 19 s on one H200.", "ωB97M-V single point in our DFT code, with a search for lower electronic states (108 atoms): 45 s on one H200.", "search for a molecule's low forms with the learned potential OrbMol-v2, 2 runs (5 to 7 atoms): 16 to 17 s each on 8 vCPUs (Intel Xeon).", "r²SCAN+rVV10 relaxation of a molecule in our DFT code, with the learned potential OrbMol-v2 choosing the steps, 2 runs (5 to 7 atoms): 21 s each on 16 vCPUs (AMD EPYC).", "r²SCAN+rVV10 single point of a molecule in our DFT code, with a search for lower electronic states, 2 runs (5 to 7 atoms): 43 to 57 s each on 8 vCPUs (AMD EPYC).", "rev-vdW-DF2 single point of a molecule in our DFT code, with a search for lower electronic states, 2 runs (5 to 7 atoms): 20 to 22 s each on 8 vCPUs (AMD EPYC).", "RPBE single point of a molecule in our DFT code, with a search for lower electronic states, 2 runs (5 to 7 atoms): 11 to 12 s each on 8 vCPUs (AMD EPYC).", "HSE06-D3(BJ) single point of a molecule in our DFT code, with a search for lower electronic states, 2 runs (5 to 7 atoms): 9 to 11 s each on one H200.", "ωB97M-V single point of a molecule in our DFT code, with a search for lower electronic states (7 atoms): 19 s on one H200.", "HSE06-D3(BJ) single point in our DFT code, with a search for lower electronic states (110 atoms): 727 s on 16 vCPUs (Intel Xeon).", "ωB97M-V single point in our DFT code, with a search for lower electronic states (110 atoms): 3,077 s on 16 vCPUs (Intel Xeon).", "ωB97M-V single point of a molecule in our DFT code, with a search for lower electronic states (5 atoms): 17 s on one H100."]}